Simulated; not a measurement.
{"formula": "Ba2YFe3O8", "space_group": "P4/mmm", "property": "magnetic ordering temperature, exchange couplings and magnons", "method": {"name": "r²SCAN linear response, with a classical Monte Carlo", "program": "The DFT code and UppASD 6.0.2", "known_error": "On insulators it came within a fifth of the measured ordering temperature for 10 of 16 in our first test, but within a quarter for only 3 of 11 in a second, where it gave 0.5 to 5 times the measured one."}, "notes": ["The spins are turned slightly, with all the electrons free to relax, and the energy is mapped on E = −Σ J e·e over pairs of unit vectors, so a positive J favours parallel spins.", "The magnons are from linear spin-wave theory without anisotropy.", "The response is on a k-mesh of 72 points, with 292 empty bands and a smearing of 0.05 eV.", "The response leaves out the U with which the crystal was relaxed.", "The Curie–Weiss temperature is much rougher than an ordering temperature, and can have the wrong sign where couplings compete.", "A coupling's neighbours are the number of such pairs that an atom of its first site has, on average.", "With the same couplings, quantum spins S would have mean-field and Curie–Weiss temperatures (S + 1)/S times as large as these classical ones.", "For Cr, Mn, Fe and Ni, r²SCAN's couplings are about 1.1 to 1.7 times too strong (judging by Alaei et al., arXiv:2504.15764). Classical spins order too low, which partly hides that in the temperature.", "An element's sites are numbered as they come in the structure.", "The remaining notes are on the crystal's structure and ground state.", "In our tests on oxides, the gap in r²SCAN with a U missed measured ones by 0.5 eV on average, and was about as often too wide as too narrow.", "r²SCAN+U can choose the wrong magnetic order, or give one to a crystal that really has none."], "values": {"neel_temperature_K": 715, "mean_field_temperature_K": 1030, "curie_weiss_temperature_K": -1050, "model_keeps_the_order": true, "magnon_bandwidth_meV": 124, "fastest_magnon_speed_km_per_s": 41, "slowest_magnon_speed_km_per_s": 31, "mean_spins_with_what_they_induce_μB": {"Fe1": 4.6, "Fe2": 4.67}, "chief_couplings": [{"pair": "Fe2–Fe2", "distance_Å": 3.78, "neighbours": 1, "spins": "opposed", "J_meV": -10.7}, {"pair": "Fe2–Fe2", "distance_Å": 3.92, "neighbours": 4, "spins": "opposed", "J_meV": -46.8}, {"pair": "Fe2–Fe2", "distance_Å": 8.05, "neighbours": 1, "spins": "parallel", "J_meV": 3.3}, {"pair": "Fe1–Fe1", "distance_Å": 3.92, "neighbours": 4, "spins": "opposed", "J_meV": -46.7}, {"pair": "Fe1–Fe2", "distance_Å": 4.03, "neighbours": 2, "spins": "opposed", "J_meV": -53.7}, {"pair": "Fe1–Fe2", "distance_Å": 5.62, "neighbours": 8, "spins": "parallel", "J_meV": -1.3}]}, "measured": ["The measured Néel temperature is 660 K (quoted by de Irujo-Labalde et al., Inorganic Chemistry, 2021).", "Measured: Néel temperature 650 K (approximate, typical of the series)."], "structure": {"cell": {"a": 3.924, "c": 11.836}, "sites": [["Ba", "2g", 0, 0, 0.3375], ["Y", "1a", 0, 0, 0], ["Fe", "1d", 0.5, 0.5, 0.5], ["Fe", "2h", 0.5, 0.5, 0.1599], ["O", "2e", 0, 0.5, 0.5], ["O", "2h", 0.5, 0.5, 0.3155], ["O", "4i", 0, 0.5, 0.1173]], "relaxed_in": "r²SCAN+U (U = 2.5 eV on Fe)", "starting_structure": "a calculated one from the Materials Project"}, "ground_state": {"method": "r²SCAN+U", "program": "dft", "energy_above_hull_meV_per_atom": 1, "magnetic_order": "antiferromagnetic"}, "notes_on_the_results": {"notes": ["In this calculation it is an insulator. The moment on O2 (0.19 μB) counts as induced, and not as a spin.", "All of one atom's couplings add up to: Fe1 +293, Fe2 +250 meV. In such a sum each counts as positive where it favours this order. The model fades them out between 7 and 14 Å, and each sum is of the faded ones, though the chief couplings are given whole. In the model, parallel spins lie 267 meV per spin above this order, with the structure held.", "In the model this order is stable against every small turn, so no spiral, canting or other order lies lower."]}, "run_times": {"this_property": ["r²SCAN single point (28 atoms, 75 k-points, spin-polarised, light settings): 10 s on 16 vCPUs (AMD EPYC).", "r²SCAN single point with exchange couplings (28 atoms, 72 k-points, spin-polarised): 4.3 min on 16 vCPUs (AMD EPYC).", "UppASD, classical Heisenberg Monte Carlo temperature scan with the model's ground state and spin waves (6 spins and 534 couplings per cell, supercells of some thousands of spins): 16 s on 16 vCPUs (Intel Xeon).", "Together these used 76 vCPU-minutes."]}}